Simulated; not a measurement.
{"formula": "GeSi", "space_group": "F-43m", "property": "point defect", "of": {"defect": "W on Ge's site"}, "method": {"name": "HSE06 supercell at one k-point, with the atoms relaxed from where r²SCAN left them after a search in PBEsol, and corrected for its size, with r²SCAN's changes of energy in a larger supercell of 128 atoms", "program": "VASP 6.6.1, with our DFT code for the band gap and the permittivities, our DFT code for the step to the valence-band top, and pydefect 0.10.1 for the correction", "known_error": "Twelve levels of V to Ni in five semiconductors, none an oxide or halide, lay 0.2 eV too near the valence band on average and up to 0.75; those tests had no larger supercell, no relaxation in the hybrid and no 4d or 5d guest. This method failed a later check on impurities of many sorts, though it would have passed without the cases in Ge. It missed 11 of 52 measured levels, and we allowed at most a fifth. With each missed one put at a band edge, it was off by 17% of the gap on average, and a guess of mid-gap by 24%. That leaves out 54 more, which it hadn't settled or hadn't been run for. Of the 33 in hosts other than Ge it missed 2, and was off by 9%, against that guess's 24%. Any check of this hybrid's levels against measurement, here or in the notes, used r²SCAN's step from the supercell's highest filled level to the valence-band top. None was repeated with the hybrid's own step, which is used here. That step is calculated in our DFT code, and is taken to be the same in VASP."}, "notes": ["Where W has a partly filled d or f shell, its levels are less sure, since its starting structures and spins come from semilocal functionals, and a hybrid too can misplace such a shell.", "Each charge's spin was chosen at a k-point that splits degenerate levels, and in PBEsol unless another came close there, so a higher one may be the true one. Only the nearest neighbours are listed, so longer bonds may be left out.", "Spin–orbit coupling is left out, though it is strong in the 5d shell of W, so any level or spin that involves that shell is less sure."], "caution": "Some of these results are doubtful; see the notes after them.", "structure": {"cell": {"a": 5.545}, "sites": [["Ge", "4a", 0, 0, 0], ["Si", "4c", 0.25, 0.25, 0.25]], "relaxed_in": "r²SCAN", "starting_structure": "a calculated one from the Materials Project"}, "values": {"host_band_gap_eV": 1.1, "stable_charges": [0, -1], "transition_levels": [{"charges": "0/-1", "above_valence_band_eV": 0.78, "below_conduction_band_eV": 0.32}], "capture_of_a_carrier": {"charge_before": -1, "captures": "hole", "zero_phonon_line_eV": 0.78, "relaxation_energy_eV": 0.12, "mean_phonon_energy_meV": 42, "huang_rhys_factor": null, "classical_barrier_to_nonradiative_capture_eV": null, "emission_peak_if_radiative_eV": 0.66, "emission_width_at_300_K_eV": 0.21}}, "ground_state": {"method": "r²SCAN", "program": "our DFT code", "energy_above_hull_meV_per_atom": 13, "magnetic_order": "none"}, "notes_on_the_results": {"notes": ["Charges from +2 to −4 were calculated, in a supercell of 54 atoms whose images lie 11.8 Å apart. There, at one mean-value k-point, away from Γ, VASP relaxed 33 defect structures with PBEsol, and then, with r²SCAN, the best at each charge that the defect held. A relaxation stops, often at its first step in the second functional, once it is predicted to gain under 4 meV more in the first or 8 meV in the second, and that gain is counted. One that runs out of steps may have up to 50 meV left. The size correction (after Kumagai and Oba) uses a static permittivity of 13.0.", "VASP then relaxed the perfect cell and seven of the defect's structures in HSE06, on the same lattice. The perfect cell's atoms hardly moved. The valence-band top is the perfect cell's highest level, moved by HSE06's own step from its k-point to the true top, and the gap of 1.1 eV is HSE06's by our DFT code. The step from the perfect cell's highest filled level to the valence-band top is 0.26 eV, by two HSE06 runs in our DFT code on r²SCAN's structures: the perfect supercell at its one k-point, and the crystal's own cell on a k-mesh. Having only one k-point shifts that level, usually downwards through the exact exchange, and counting the step from it cancels that error.", "With r²SCAN, VASP also relaxed the states that are stable or nearly so in a larger supercell, of 128 atoms whose images lie 15.7 Å apart, and corrected them likewise. That changed their energies by +0.02 eV at 0, −0.02 eV at −1 and −0.09 eV at −2. HSE06 wasn't run in that cell, and its energies at those charges are given the same changes.", "As the Fermi level rises through the gap, the defect's charge goes from 0 to −1. (0/−1) lies 0.78 eV above the valence-band top and 0.32 eV below the conduction-band bottom. No positive state was found to be stable in the gap.", "Counting from the valence-band top, the study from r²SCAN's energies, in the same gap, has (0/−1) at 0.76 eV; (−1/−2) at 1.05 eV.", "At a charge of 0, with two unpaired electrons and 84% of the atoms' spin on one W, it has 4 Si at 2.42 to 2.45 Å, where Ge had 4 Si at 2.40 Å. At a charge of −1, with one unpaired electron and 82% of the atoms' spin on one W, it has 4 Si at 2.38 to 2.40 Å, where Ge had 4 Si at 2.40 Å.", "The defect's own relaxation in HSE06 gained 0.02 eV at +2, 0.00 eV at 0, 0.00 eV at −1, 0.00 eV at −2, 0.01 eV at −3 and 0.01 eV at −4.", "At a charge of −1 the defect can capture a hole from the valence-band top, which frees 0.78 eV. The atoms then move, by 1.4 amu^½ Å in mass-weighted distance, and give 0.12 eV to phonons, so the emission peaks at 0.66 eV. By the forces that set off that motion, the phonons' mean energy is 42 meV. That makes the band 0.17 eV wide at half its height in the cold, and 0.21 eV at 300 K. The classical barrier to capture and the Huang–Rhys factor are too sensitive to the small forces that were left on the initial structure to be given. Any error in HSE06's gap passes into these energies. Stiff modes rule the phonons' mean energy, so a Huang–Rhys factor made from it would be a lower bound. This isn't the light of a transition within W's own d or f shells, which wasn't calculated. In our one test, HSE06 put the emission of C in GaN 0.6 eV too low.", "Another form of this crystal is 5 meV per atom lower, so this one may be unstable to a distortion that this supercell can't hold.", "The functionals r²SCAN and HSE06 agree that this defect can turn negative (an acceptor level), but not on its charges: in r²SCAN it is stable at a charge of 0, −1 and −2; in HSE06 at 0 and −1. A level counts here however deep it is, and needn't dope the crystal. Further charges may be stable in r²SCAN. The one level that can be compared is (0/−1): r²SCAN and HSE06 put it 69% and 71% of the way up their gaps, and differ by 2% of the gap. These results aren't independent: the hybrid starts from r²SCAN's structures and spins and tries no other charge, and r²SCAN takes HSE06's band edges. The defect wasn't calculated in DD-RSH-CAM.", "The remaining notes are on the crystal's structure and ground state.", "At its size, the gap in r²SCAN is typically 20 to 40% too narrow, by our tests, and can be under half the real one."]}, "run_times": {"this_property": ["Our DFT code, r²SCAN single point (2 atoms, 6×6×6 k-mesh): 2 s on 4 vCPUs (AMD EPYC 9R05).", "Our DFT code, HSE06 single point with band energies (2 atoms, 7×7×7 k-mesh, bands at 3 k-points): 6 s on 16 vCPUs (AMD EPYC).", "Our DFT code, r²SCAN single point with band energies (2 atoms, 432 k-points, bands at 4 k-points): 3 s on 4 vCPUs (Intel Xeon 6975P-C).", "Our DFT code, r²SCAN DFPT Γ-point phonons, permittivity and Born charges with their ground state (2 atoms, 7×7×7 k-mesh, 10×10×10 k-mesh for the density and further k-points of its own for the field's response): 12 s on 4 vCPUs (Intel Xeon 6975P-C).", "pydefect, finite-size charge corrections, 46 runs: 2 to 3 s each on 4 vCPUs, summing to 98 s.", "Our DFT code, HSE06 single point of the perfect supercell for the step to the valence-band top (54 atoms, 1 k-point): 18 s on 16 vCPUs (Intel Xeon).", "Our DFT code, HSE06 single point with band edges for the step to the valence-band top (2 atoms, 576 k-points): 9 s on 16 vCPUs (Intel Xeon).", "Its runs, timed or not, include those on the perfect crystal, and the semilocal search for the defect's structures."]}}